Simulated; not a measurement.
{"formula": "AgI", "space_group": "P6_3mc", "property": "the gap and the moments in HISS, a hybrid with two range separations", "method": {"name": "a middle-range hybrid, starting from the crystal as relaxed in r²SCAN+rVV10", "program": "dft", "run_in": "HISS", "in_general": "HISS has exact exchange only at middle range (Lucero et al., 2012). Spin–orbit coupling and zero-point motion are left out. Allowing for those, in our tests it usually beat HSE06 in main-group semiconductors above 1.5 eV (tetrahedral ones mostly within 0.3), copper and silver halides, and wide-gap ionic crystals, though there it stays too narrow. Narrower gaps were too wide, and transition-metal oxides' by up to 3 eV. The DFT code gives the levels and the moments, and our own scripts find the band edges among them.", "caveats": ["Spin–orbit coupling, which is left out, may narrow this gap. In our tests on 207 iodides, pooled over methods from PBE and r²SCAN to hybrids and G₀W₀, it took 0.2 eV off the gap in the median, and up to 0.5.", "The authors of HISS fitted its three parameters partly to the band gaps of a small set of solids, and this crystal may have been among them."]}, "notes": ["The DFT code calculated the crystal as relaxed in r²SCAN+rVV10, with no atom moved, in HISS, which has exact exchange only at middle range, on PBE: at most 36%, where two electrons are 0.8 Å apart, and none where they meet or are far apart."], "structure": {"cell": {"a": 4.605, "c": 7.538}, "sites": [["Ag", "2b", "1/3", "2/3", 0], ["I", "2b", "1/3", "2/3", 0.3742]], "relaxed_in": "r²SCAN+rVV10", "starting_structure": "a measured one from the Crystallography Open Database"}, "values": {"band_gap_by_HISS_in_eV": 2.96, "excess_of_the_least_direct_gap_over_the_band_gap_by_HISS_in_eV": 0}, "notes_on_the_results": {"notes": ["Band gap (HISS): 2.96 eV, direct, at Γ. Spin–orbit coupling, which is left out, may narrow this gap. In our tests on 207 iodides, pooled over methods from PBE and r²SCAN to hybrids and G₀W₀, it took 0.2 eV off the gap in the median, and up to 0.5. r²SCAN+rVV10's own gap is 1.79 eV, and direct."]}, "run_times": {"this_calculation": ["HISS single point with band energies (4 atoms, 75 k-points, bands at 1 k-point): 20 s on 16 vCPUs (AMD EPYC)."]}}